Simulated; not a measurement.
{"step": "Co(acac)2* + O* → Co(CH3C(O)CHC(CH2)O)(acac)* + OH*", "abbreviations": {"acac": "acetylacetonate, C5H7O2"}, "face": "Co(0001)", "about": "Part of a network of reactions for the thermal atomic layer deposition of Co on itself. The slab was cut from the crystal at rev-vdW-DF2's lattice (a = 2.478, c = 4.003 Å), and is 6.0 Å thick, with its lowest 50% of atoms held. It's a magnet in rev-vdW-DF2, with up to 1.7 μB on an atom, and the learned potentials that proposed its structures take no spin. In rev-vdW-DF2's tests of this slab with Cl, CO and an adatom, a finer k-mesh than the energies' moved an energy of adsorption by up to 0.02 eV (1.2%), a wider cell (where the site was the same) by 0.01 eV (0.7%), and more held layers by 0.02 eV (0.9%), where the percentages are of those energies' mean size. r²SCAN+rVV10 makes the clean slab a stronger magnet than rev-vdW-DF2 does (1.80 μB an atom against 1.67), and can stand apart on it: counted from CH₄ and H₂, it puts a C atom 0.67 eV higher, against at most 0.13 on the pure metals without spin.", "method": "Plane-wave PAW DFT in our DFT code. rev-vdW-DF2 made the structures and vibrations, from starts that learned potentials proposed, and r²SCAN+rVV10, optB88-vdW and RPBE are single points on those structures. optB88-vdW is close kin to rev-vdW-DF2, so their agreement shows little, and RPBE has no dispersion, so it binds large fragments too weakly. A star marks what is adsorbed. Each fragment is alone in its cell on a clean face, where a film that grows is crowded and rough. Energies are electronic, with no zero-point energy unless they say so. The slab is Co100, with its lowest 50 atoms held, in a cell of 1.33 nm² by 22.5 Å, with a dipole correction. Its k-mesh is 2×2 shifted for structures and 2×2 shifted for energies, which are extrapolated from a Gaussian smearing of 0.2 eV. Each energy had a search for lower electronic states. rev-vdW-DF2's also tested for a magnet, and the other methods have spin only where it found one. Wavenumbers are with the slab held still, so by the reduced mass the stretch of a bond to one of its atoms is too low, by up to about half where that atom is much the lighter. Reactants and products are each at their lowest found, and apart, from runs that aren't among those timed here. For a metal complex that any cycle doses, a whole silane, H2, O2, O3 and N2O, that is only among the forms in which it lands from the gas. Atoms count as bonded within 1.22 times the sum of their covalent radii plus 0.1 Å, and hollows of different stacking aren't told apart.", "search": "The learned potential PET-MAD began 18 scans and 40 guesses with the bonds half made, and refined the lowest, which it also tried at 24 other places. Another learned potential climbed from 32 copies of the lowest tops. DFT tried 3 of the lowest paths, and a lower one may exist. Moves between sites and conformers are taken to be faster than the step. One calculator jumped between all these structures, which is the likely cause of any warning on its trajectory's energy.", "known_errors": ["Against 15 barriers of small molecules on Ru, Rh, Ir and NiAl, derived from measurements (three are those of functionals that match molecular beams, one of them RPBE), the mean absolute error was 0.41 eV (46% of the mean size) in rev-vdW-DF2, 0.50 (55%) in r²SCAN+rVV10, 0.35 (39%) in optB88-vdW and 0.16 (18%) in RPBE. On average rev-vdW-DF2 put the 7 from the gas 0.56 eV (77%) too low, the 5 splittings on the surface 0.29 eV (31%) too low and the 3 recombinations 0.28 eV (22%) too high. In rev-vdW-DF2, 29 differences between them of over 0.2 eV (0.87 on average) were 58% off, and 86% had the right sign. So rev-vdW-DF2 missed our pass mark (0.2 eV and 25%, with differences under 50% off and 85% right in sign). RPBE met it. Trends between faces are barely tested. No measured case had a halogen, a precursor or a large ligand, or was on Mo or a silicide.", "In all 26 whole reactions that were checked against tabulated enthalpies (of metal halides, carbonyls and RuO₄), all four methods put the way from the gaseous precursor to the film too far uphill, by a mean 1.6 to 1.9 eV a molecule (47% to 57% of the mean size). Their spread doesn't show this error, and how it's shared among the steps is unknown.", "A random 162 steps were searched again on PET-MAD alone, about three times as hard and from another seed. In rev-vdW-DF2 its top was over 0.1 eV lower (about 14% of a typical barrier) in 24, and that much higher in 11. Only 10 of the lower ones were converged saddles that lead to the products, and those were at most 0.5 eV lower.", "As a test of the program alone, VASP made r²SCAN+rVV10 single points on the same structures for 1099 steps of smaller fragments without spin. Its barriers differed from our DFT code's by a mean 0.004 eV (0.6% of their mean size), and by at most 0.03."], "outcome": "The top is a saddle that was converged on DFT's forces, with a negative curvature along its mode. DFT relaxations from its two sides gave the structures before and after it. Those could stop at 0.05 eV/Å, so either may be a shelf and no true minimum.", "top_above_the_reactants_eV": {"rev-vdW-DF2": 0.8, "r²SCAN+rVV10": 0.6, "optB88-vdW": 0.84, "RPBE": 0.94, "range": "0.34 eV, 43% of their mean size (0.24 eV without RPBE)"}, "reaction_energy_eV": {"rev-vdW-DF2": -0.06, "r²SCAN+rVV10": -0.24, "optB88-vdW": 0.0, "RPBE": 0.14, "range": "0.38 eV, 345% of their mean size (0.24 eV without RPBE)", "signs": "differ, but only by RPBE's"}, "rates": {"about": "By transition-state theory, at kT/h over the highest in free energy of the top and the two sides, with no tunnelling, diffusion or count of equivalent paths. Where two fragments meet, a constant is per site, and is to be multiplied by both coverages. The adsorbate's atoms vibrate harmonically on a rigid slab, with imaginary modes and those under 50 cm⁻¹ raised to that, which understates the entropy of what is loosely bound.", "°C": [200, 300, 400], "forward": {"rev-vdW-DF2_zero_point_change_to_the_top_eV": -0.14, "rev-vdW-DF2_prefactor_over_the_top_at_300_°C_per_s": "2.0e+12", "log10_rate_constant_per_s": {"rev-vdW-DF2": [5.3, 6.5, 7.4], "r²SCAN+rVV10": [7.3, 8.2, 8.9], "optB88-vdW": [4.9, 6.2, 7.1], "RPBE": [3.7, 5.2, 6.3], "range": [3.6, 3.0, 2.6], "range_without_RPBE": [2.4, 2.0, 1.8]}}, "backward": {"rev-vdW-DF2_zero_point_change_to_the_top_eV": -0.11, "rev-vdW-DF2_prefactor_over_the_top_at_300_°C_per_s": "2.2e+12", "log10_rate_constant_per_s": {"rev-vdW-DF2": [4.4, 5.8, 6.7], "r²SCAN+rVV10": [4.5, 5.9, 6.8], "optB88-vdW": [4.6, 6.0, 6.9], "RPBE": [4.9, 6.2, 7.1], "range": [0.5, 0.4, 0.4], "range_without_RPBE": [0.2, 0.2, 0.2]}}}, "in_rev-vdW-DF2": {"apart": {"Co(acac)2*": "Co to 2 Co; C to 1 Co (×5); O to 1 Co (×3)", "O*": "O to 3 Co", "Co(CH3C(O)CHC(CH2)O)(acac)*": "Co to 3 Co; C to 1 Co (×5); O to 1 Co (×3); C to 2 Co", "OH*": "O to 3 Co"}, "along_the_path": {"before": {"eV_against_the_top_on_the_structures_mesh": -0.72, "parting_C16–H18_Å": 1.1, "forming_H18–O30_Å": 2.14, "bonded": "Co to 2 Co; C to 1 Co (×5); O to 1 Co (×3); O to 3 Co"}, "top": {"eV_against_the_top_on_the_structures_mesh": 0.0, "parting_C16–H18_Å": 1.45, "forming_H18–O30_Å": 1.16, "bonded": "Co to 3 Co; C to 1 Co (×4); C to 2 Co; O to 1 Co (×2); O to 3 Co"}, "after": {"eV_against_the_top_on_the_structures_mesh": -0.1, "parting_C16–H18_Å": 1.93, "forming_H18–O30_Å": 1.0, "bonded": "Co to 3 Co; C to 1 Co (×4); C to 2 Co; O to 1 Co (×2); O to 3 Co"}}, "at_the_top": {"bonds_to_the_slab_Å": {"Co1–Co(s)": [2.38, 2.56, 2.64], "C6–Co(s)": [2.07], "C8–Co(s)": [2.23, 2.25], "C10–Co(s)": [2.05], "O21–Co(s)": [2.11], "C22–Co(s)": [2.15], "C24–Co(s)": [2.29], "O29–Co(s)": [2.02], "O30–Co(s)": [1.93, 1.95, 1.97]}, "own_bonds_Å": {"C2–C6": 1.51, "Co1–O7": 1.89, "C6–O7": 1.36, "C6–C8": 1.46, "C8–C10": 1.46, "C10–C11": 1.51, "Co1–O15": 1.88, "C10–O15": 1.36, "C16–C20": 1.4, "Co1–O21": 1.9, "C20–O21": 1.33, "C20–C22": 1.45, "C22–C24": 1.43, "C24–C25": 1.51, "Co1–O29": 1.89, "C24–O29": 1.36, "H18–O30": 1.16}, "bader_charge_e": -1.97, "bader_charges_e": {"Co1": 0.94, "C2": 0.03, "C6": 0.47, "O7": -1.04, "C8": -0.17, "C10": 0.48, "C11": 0.03, "O15": -1.04, "C16": -0.16, "C20": 0.6, "O21": -1.09, "C22": -0.12, "C24": 0.47, "C25": 0.01, "O29": -1.05, "O30": -1.07}, "work_function_eV": {"clean": 5.22, "with_it": 4.11}, "d_band_centre_of_the_bonded_atoms_when_clean_eV": -1.39, "moment_of_the_cell_μB": {"clean": 165.6, "with_it": 164.8}, "largest_move_of_a_slab_atom_Å": 0.21, "wavenumbers_cm-1": "1068i 72 78 87 123 132 158 167 169 173 177 188 209 230 237 246 250 254 263 268 277 294 313 322 329 352 362 374 405 439 444 459 486 539 548 583 603 625 634 652 675 803 819 843 872 902 908 919 956 979 987 991 997 999 1004 1089 1118 1168 1175 1193 1216 1234 1258 1299 1326 1342 1345 1347 1358 1388 1403 1403 1407 1421 1423 1424 1516 2858 2901 2903 2926 2965 2967 2994 3011 3018 3024 3026 3056 3119", "structure_Å": "Co1 0.00 0.00 1.98; C2 -1.51 3.72 2.93; H3 -2.46 4.27 2.82; H4 -0.67 4.38 2.67; H5 -1.39 3.42 3.99; C6 -1.50 2.48 2.07; O7 -0.28 1.87 2.06; C8 -2.74 1.72 1.95; H9 -3.61 2.26 2.33; C10 -2.87 0.27 2.06; C11 -4.00 -0.27 2.91; H12 -4.92 0.33 2.79; H13 -3.70 -0.24 3.98; H14 -4.22 -1.32 2.65; O15 -1.79 -0.55 2.09; C16 1.35 -3.60 3.36; H17 2.20 -3.87 3.99; H18 1.54 -4.56 2.28; H19 0.35 -3.88 3.72; C20 1.44 -2.41 2.64; O21 0.32 -1.86 2.15; C22 2.72 -1.80 2.32; H23 3.59 -2.32 2.73; C24 2.87 -0.40 2.15; C25 4.09 0.26 2.75; H26 3.84 0.55 3.78; H27 4.37 1.20 2.22; H28 4.96 -0.41 2.76; O29 1.82 0.46 2.07; O30 1.68 -5.16 1.29; Co(s) 0.43 -1.64 0.06; Co(s) -0.76 0.55 -0.20; Co(s) 1.72 0.59 0.06; Co(s) -2.04 2.71 0.08; Co(s) -3.28 0.60 0.08; Co(s) 2.99 -1.58 0.20; Co(s) 2.98 -5.87 0.04; Co(s) 1.71 -3.70 -0.03; Co(s) 0.39 -5.89 0.06"}}, "notes": ["Whatever has over nine atoms other than H is in a wider cell than the rest. Each energy is taken against its own cell's clean slab."], "doubts": ["Some of these results are doubtful; see the notes after them."], "notes_on_the_results": {"doubts": ["Co(acac)2* changes the cell's moment by -1.5 μB in rev-vdW-DF2, but by +0.7 in r²SCAN+rVV10, so their magnetic states may differ.", "Co(CH3C(O)CHC(CH2)O)(acac)* changes the cell's moment by -1.7 μB in rev-vdW-DF2, but by +1.0 in r²SCAN+rVV10, so their magnetic states may differ.", "The top changes the cell's moment by -0.8 μB in rev-vdW-DF2, but by +1.6 in r²SCAN+rVV10, so their magnetic states may differ."]}, "run_times": ["a search for a fragment's poses with the learned potential PET-MAD (129 atoms): 3,472 s on 16 vCPUs (Intel Xeon).", "a search for a step's saddles with the learned potential PET-MAD (130 atoms): 3,427 s on 16 vCPUs (AMD EPYC).", "rev-vdW-DF2 search for a saddle and its ends in our DFT code, with the learned potential PET-MAD choosing the steps, 2 runs (130 atoms): 2,001 to 8,549 s each on 16 vCPUs (AMD EPYC, Intel Xeon).", "rev-vdW-DF2 relaxation of a slab in our DFT code (100 atoms): 225 s on 16 vCPUs (AMD EPYC).", "rev-vdW-DF2 single point on a slab in our DFT code, with a search for lower electronic states, 3 runs (100 to 130 atoms): 259 to 348 s each on 16 vCPUs (AMD EPYC).", "r²SCAN+rVV10 single point on a slab in our DFT code, with a search for lower electronic states, 2 runs (100 to 130 atoms): 455 to 3,838 s each on 16 vCPUs (AMD EPYC, Intel Xeon).", "optB88-vdW single point on a slab in our DFT code, with a search for lower electronic states, 2 runs (100 to 130 atoms): 285 to 311 s each on 16 vCPUs (AMD EPYC).", "RPBE single point on a slab in our DFT code, with a search for lower electronic states, 2 runs (100 to 130 atoms): 281 to 342 s each on 16 vCPUs (AMD EPYC).", "searches for saddles and their ends with a learned potential, and not DFT (130 atoms): 26 s on one shared H100.", "rev-vdW-DF2 force constants of an adsorbate by finite differences in our DFT code, 5 runs (130 atoms): 2,285 to 3,692 s each on 16 vCPUs (AMD EPYC, Intel Xeon)."]}